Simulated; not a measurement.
{"formula": "AuInS2", "space_group": "P2/c", "property": "Bader charges", "method": {"name": "r²SCAN, with Bader's analysis of the density", "program": "our DFT code", "known_error": "In our tests on over 100 crystals, our DFT code's and VASP's mean charges of an element differed by 0.01 e in the median, and by about 0.3 e at most, in perchlorates, where our DFT code's match a calculation with all the electrons."}, "notes": ["A Bader charge is not an oxidation state: in a salt it's usually smaller, and in an alloy it also counts how the atoms share the space.", "Our own script averages the atoms' charges, and gives any maximum of the density on a bond between two like atoms of a non-metal or metalloid to those atoms.", "The values leave out spin–orbit coupling.", "The remaining notes are on the crystal's structure and ground state.", "With spin–orbit coupling a gap in r²SCAN is usually too narrow, so it needn't be nearer the real one than the gap without."], "structure": {"cell": {"a": 6.984, "b": 3.929, "c": 6.62, "beta": 95.18}, "sites": [["Au", "2a", 0, 0, 0], ["In", "2f", 0.5, 0.2135, 0.25], ["S", "4g", 0.2978, 0.2569, 0.5556]], "relaxed_in": "r²SCAN", "starting_structure": "a calculated one from the Alexandria database"}, "values": {"mean_charges_e": {"Au": 0.19, "In": 1.43, "S": -0.81}, "mean_basin_volumes_Å3": {"Au": 26.9, "In": 15.3, "S": 24.1}}, "ground_state": {"method": "r²SCAN", "program": "our DFT code", "energy_above_hull_meV_per_atom": 30, "magnetic_order": "none"}, "notes_on_the_results": {"notes": ["The remaining notes are on the crystal's structure and ground state.", "The crystal lies 30 meV per atom above another structure of this formula, one from OQMD in space group R-3m.", "At its size, the gap in r²SCAN is typically 20 to 40% too narrow, by our tests, and can be under half the real one."]}, "run_times": {"this_property": ["Our DFT code, r²SCAN single point with Bader charges (8 atoms, 216 k-points): 24 s on 4 vCPUs (Intel Xeon)."]}}